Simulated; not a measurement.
{"material": "amorphous SiO₂/largely crystalline HfO₂ with an oxide layer of 50% Na and 50% Ti", "family": "dipole layers between amorphous silica and largely crystalline hafnia", "design": {"dopant": "Ti", "codopant": "Na", "share": 50}, "added_cations_1e14_per_cm2": {"Na": 3.63, "Ti": 3.63}, "method": "Learned potentials made this structure. NEP89 quenched the two films, and PET-MAD relaxed them, and then, with every mass set to 25 u, melted the middle of the stack at 5000 K, held it at 3200 K for 4.5 ps, cooled it to 1400 K in 9 ps and then to 100 K, and relaxed it. r²SCAN at 500 eV (PAW, Γ point, dipole correction) then relaxed it for up to 12 steps, towards 0.12 eV/Å. Atoms tagged 0 stayed where the potentials put them, and those tagged 2 moved as one body. The undoped stacks' and crystalline oxides' values were calculated beforehand in the DFT code, with the same PAW files. A threshold shift is the vacuum step of a blank, which is the same stack with a layer of HfO₂, less this stack's.", "check_against_measurements": "This method missed its check: for six elements, differences between mean shifts were 0.32 V off, where 0.25 was allowed and predicting no change gives 0.44. That supports a large change's direction, and not its size. The other quantities are unchecked. No measured shift was compared for Na. Measured with Ti alone, in other stacks: about +0.25 V for 1 nm of its oxide (Maeng et al., Applied Physics Letters 96, 082905, 2010).", "limits": "There is no silicon channel, gate metal or fixed charge, and the layer was put at the interface by hand. The potentials have no explicit long-range electrostatics. PET-MAD's energies favour large dipoles more than r²SCAN's do, so it probably exaggerates differences between layers. The slab's free faces can set its gap. The melt's height is fixed by an assumed volume for each oxide, which the added thickness mostly repeats.", "note": "This is one small glass. Its step scatters from glass to glass by 0.6 to 1.2 V, depending on the layer, so only the mean of many is a prediction. A state's shares are as the DFT code divides it among the atoms, and another division would give other shares.", "zero_of_the_shifts": "The blank only adds HfO₂ to HfO₂, which should shift nothing, yet its vacuum step lies 0.26 ± 0.05 V from that of the stack with no layer, for an unknown cause. So the zero of these shifts is unsure by about that much, and those from the blank were mostly more negative than the measured ones.", "threshold_shift_of_all_cells_V": {"mean": -0.97, "standard_error": 0.075, "cells": 127, "mean_from_the_stack_with_no_layer": -0.704}, "r2SCAN": {"vacuum_step_hafnia_less_silica_eV": -0.806, "slab_gap_eV": 2.825, "highest_filled_state_shares": {"Si": 0.0, "O": 0.93, "Hf": 0.05, "Na": 0.01, "Ti": 0.0}, "lowest_empty_state_shares": {"Si": 0.0, "O": 0.19, "Hf": 0.04, "Na": 0.0, "Ti": 0.77}, "threshold_shift_V": -1.046, "largest_force_left_eV_per_angstrom": 0.076, "dopants": {"Na": {"effective_coordination_number": 4.39, "oxygen_bond_angstrom": 2.347, "share_of_its_oxygens_on_Si": 0.56, "share_of_its_oxygens_on_Hf": 0.44}, "Ti": {"effective_coordination_number": 4.4, "oxygen_bond_angstrom": 1.866, "share_of_its_oxygens_on_Si": 0.39, "share_of_its_oxygens_on_Hf": 0.61}}, "Si_O_Si_bridges": 43, "oxygens_on_one_Si": 11, "O_O_bonds": 0}, "structure_from_the_learned_potentials": {"cell_angstrom": [10.5, 10.5, 28.0], "elements": "Si Si Si O O O O O Si O O O O O O O O O Si O Si O O O Si O O O O O Si O Si O O Si Si O Si Si Si O O O Si O O O Si O O Si O Si Si O O O O O O O O Si O O O Si Si O Si Si Hf O O Hf Hf O Hf O O O O O O Hf O Hf O Hf Hf O O Hf Hf O O O O Hf O O Hf O O O O Hf Hf Hf O Hf O O O O O Hf O O O O O Hf O Hf Hf O Hf O O O Hf O Hf O O O O O Hf O O O Na Ti O O O O O Ti O Ti Na O Na O Ti O O Na", "tags": "101000110010010110110100101010110101100011110110011011010001100101011000122122212221121222221212122211121121112211112121112121221111222221211121111111111111111111", "positions_angstrom": [[5.759, 7.337, 11.123], [5.356, 6.507, 5.654], [5.542, 1.548, 9.004], [4.18, 5.397, 5.493], [1.628, 4.806, 5.421], [1.114, 8.47, 7.588], [5.212, 0.607, 11.981], [6.076, 2.386, 13.3], [8.049, 5.33, 5.866], [6.78, 2.412, 8.318], [9.753, 1.47, 10.169], [6.089, 2.103, 5.802], [2.906, 4.525, 7.717], [3.369, 2.226, 12.158], [0.042, 10.028, 5.789], [5.34, 2.516, 10.325], [6.919, 6.227, 11.393], [6.75, 5.894, 5.06], [2.78, 5.607, 8.97], [6.173, 8.765, 11.717], [1.043, 8.726, 5.996], [5.534, 7.688, 9.566], [2.514, 9.02, 5.436], [9.442, 9.755, 8.122], [0.571, 1.823, 9.272], [4.476, 9.098, 7.34], [4.457, 6.791, 11.918], [7.927, 3.803, 6.374], [2.164, 10.309, 12.084], [8.487, 1.21, 6.571], [0.229, 4.687, 10.067], [1.904, 1.332, 10.047], [0.017, 8.71, 8.746], [6.692, 8.266, 15.597], [3.513, 2.834, 5.78], [2.111, 1.368, 11.683], [9.173, 0.801, 11.54], [0.571, 7.324, 5.335], [4.574, 1.642, 6.153], [4.758, 7.742, 8.174], [4.988, 2.275, 11.974], [0.01, 4.587, 11.634], [5.825, 0.04, 9.533], [7.739, 0.235, 11.159], [0.358, 5.767, 5.774], [0.741, 3.411, 9.272], [0.776, 9.195, 10.064], [5.62, 6.753, 7.236], [9.351, 6.058, 8.3], [1.296, 5.836, 9.637], [9.19, 4.948, 9.456], [4.083, 9.208, 5.759], [3.574, 5.053, 10.298], [8.079, 8.668, 14.888], [9.804, 0.37, 6.993], [9.589, 7.433, 9.082], [4.896, 7.964, 5.034], [0.142, 5.61, 7.395], [4.504, 1.344, 7.758], [6.115, 5.554, 14.344], [2.678, 5.336, 13.118], [0.369, 1.413, 7.698], [4.37, 0.25, 5.335], [3.751, 5.272, 11.952], [9.456, 5.36, 5.039], [1.174, 7.949, 12.452], [3.315, 7.041, 8.34], [0.923, 9.282, 11.712], [6.224, 10.255, 11.108], [8.207, 6.273, 7.186], [3.06, 4.377, 6.094], [7.349, 2.369, 6.782], [6.336, 7.53, 17.372], [9.906, 5.257, 22.909], [6.41, 8.064, 22.965], [8.191, 10.45, 18.849], [1.16, 9.215, 22.534], [9.908, 0.007, 22.91], [8.157, 3.964, 22.538], [4.492, 0.974, 17.229], [1.158, 7.745, 21.143], [1.157, 5.22, 20.951], [2.907, 5.257, 22.905], [8.334, 7.503, 13.721], [6.301, 1.117, 19.291], [2.908, 1.381, 21.435], [4.904, 4.117, 12.334], [8.16, 9.214, 22.538], [6.405, 2.814, 22.965], [6.407, 1.378, 21.44], [1.158, 3.965, 22.533], [8.156, 2.493, 21.152], [4.172, 3.352, 18.009], [2.909, 6.631, 21.435], [8.26, 5.168, 18.87], [4.666, 10.47, 20.952], [6.626, 9.141, 18.653], [2.909, 8.067, 22.96], [4.664, 5.221, 20.953], [4.658, 3.964, 22.535], [4.901, 6.142, 17.23], [3.134, 6.283, 19.187], [1.085, 10.006, 18.829], [8.159, 7.744, 21.149], [9.451, 2.323, 15.304], [10.061, 10.115, 12.135], [8.157, 5.218, 20.955], [3.06, 7.472, 17.564], [7.781, 1.645, 14.467], [2.029, 4.869, 15.439], [4.661, 7.745, 21.147], [9.906, 1.378, 21.438], [2.94, 9.165, 19.143], [9.946, 1.173, 19.167], [7.878, 10.216, 14.374], [6.433, 6.384, 19.321], [8.157, 10.468, 20.955], [6.129, 2.297, 17.593], [6.408, 5.255, 22.912], [1.296, 0.793, 17.292], [4.586, 8.708, 17.303], [1.264, 8.38, 17.503], [1.156, 10.47, 20.951], [10.174, 2.197, 17.207], [9.911, 8.066, 22.961], [4.68, 10.111, 18.804], [4.662, 9.215, 22.536], [1.156, 2.494, 21.144], [10.032, 7.34, 17.366], [1.58, 3.248, 16.882], [2.798, 6.655, 15.752], [9.773, 6.45, 19.259], [6.41, 6.628, 21.439], [4.659, 2.495, 21.146], [9.907, 6.63, 21.437], [6.409, 0.005, 22.914], [2.91, 0.007, 22.904], [6.581, 3.895, 18.654], [2.906, 2.817, 22.959], [9.302, 3.77, 17.928], [4.791, 5.07, 18.885], [2.875, 1.264, 19.279], [9.908, 2.816, 22.962], [6.535, 2.911, 15.661], [6.997, 4.242, 10.071], [7.455, 5.983, 13.201], [8.074, 6.364, 17.222], [0.869, 2.13, 12.403], [3.82, 3.778, 15.183], [0.413, 5.868, 16.414], [9.682, 9.143, 18.679], [10.211, 3.4, 13.019], [9.294, 8.56, 15.932], [5.364, 3.881, 14.386], [3.048, 7.675, 13.639], [8.519, 4.589, 13.387], [0.077, 6.39, 13.255], [8.808, 1.956, 12.675], [2.892, 2.011, 17.631], [0.511, 4.286, 14.289], [7.968, 1.204, 17.244], [8.996, 4.719, 15.724]]}, "structure_after_r2SCAN": {"cell_angstrom": [10.5, 10.5, 28.0], "elements": "Si Si Si O O O O O Si O O O O O O O O O Si O Si O O O Si O O O O O Si O Si O O Si Si O Si Si Si O O O Si O O O Si O O Si O Si Si O O O O O O O O Si O O O Si Si O Si Si Hf O O Hf Hf O Hf O O O O O O Hf O Hf O Hf Hf O O Hf Hf O O O O Hf O O Hf O O O O Hf Hf Hf O Hf O O O O O Hf O O O O O Hf O Hf Hf O Hf O O O Hf O Hf O O O O O Hf O O O Na Ti O O O O O Ti O Ti Na O Na O Ti O O Na", "tags": "101000110010010110110100101010110101100011110110011011010001100101011000122122212221121222221212122211121121112211112121112121221111222221211121111111111111111111", "positions_angstrom": [[5.85, 7.373, 11.048], [5.356, 6.507, 5.654], [5.549, 1.542, 8.998], [4.18, 5.397, 5.493], [1.628, 4.806, 5.421], [1.114, 8.47, 7.588], [5.369, 0.632, 12.006], [6.188, 2.468, 13.263], [8.049, 5.33, 5.866], [6.78, 2.412, 8.318], [9.848, 1.49, 10.16], [6.089, 2.103, 5.802], [2.906, 4.525, 7.717], [3.481, 2.222, 12.184], [0.042, 10.028, 5.789], [5.366, 2.512, 10.312], [7.023, 6.27, 11.238], [6.75, 5.894, 5.06], [2.78, 5.609, 8.948], [6.244, 8.776, 11.706], [1.043, 8.726, 5.996], [5.578, 7.766, 9.522], [2.514, 9.02, 5.436], [9.442, 9.755, 8.122], [0.639, 1.845, 9.248], [4.476, 9.098, 7.34], [4.535, 6.82, 11.803], [7.927, 3.803, 6.374], [2.293, 10.315, 11.998], [8.487, 1.21, 6.571], [0.267, 4.653, 10.02], [1.994, 1.42, 10.036], [0.017, 8.71, 8.746], [6.908, 8.357, 15.166], [3.513, 2.834, 5.78], [2.218, 1.391, 11.67], [9.247, 0.815, 11.518], [0.571, 7.324, 5.335], [4.574, 1.642, 6.153], [4.758, 7.742, 8.174], [5.091, 2.285, 11.972], [0.122, 4.464, 11.573], [5.849, 0.046, 9.538], [7.87, 0.172, 11.038], [0.358, 5.767, 5.774], [0.774, 3.431, 9.145], [0.804, 9.239, 10.026], [5.62, 6.753, 7.236], [9.351, 6.058, 8.3], [1.31, 5.842, 9.628], [9.215, 4.941, 9.452], [4.083, 9.208, 5.759], [3.606, 5.035, 10.236], [8.31, 8.827, 14.531], [9.804, 0.37, 6.993], [9.598, 7.43, 9.088], [4.896, 7.964, 5.034], [0.142, 5.61, 7.395], [4.504, 1.344, 7.758], [6.24, 5.783, 14.075], [2.77, 5.394, 12.996], [0.369, 1.413, 7.698], [4.37, 0.25, 5.335], [3.861, 5.309, 11.842], [9.456, 5.36, 5.039], [1.314, 7.978, 12.366], [3.315, 7.041, 8.34], [1.012, 9.319, 11.661], [6.334, 10.267, 11.092], [8.207, 6.273, 7.186], [3.06, 4.377, 6.094], [7.349, 2.369, 6.782], [6.623, 7.768, 16.998], [10.219, 5.528, 22.51], [6.723, 8.335, 22.565], [8.484, 10.706, 18.409], [1.473, 9.486, 22.134], [10.221, 0.278, 22.511], [8.47, 4.236, 22.139], [4.811, 1.236, 16.857], [1.471, 8.016, 20.744], [1.47, 5.492, 20.552], [3.22, 5.528, 22.506], [8.658, 7.639, 13.422], [6.648, 1.37, 18.917], [3.221, 1.653, 21.036], [5.008, 4.168, 12.23], [8.473, 9.485, 22.139], [6.718, 3.086, 22.566], [6.72, 1.649, 21.041], [1.471, 4.236, 22.134], [8.469, 2.765, 20.752], [4.472, 3.594, 17.735], [3.222, 6.902, 21.036], [8.548, 5.43, 18.488], [4.98, 10.742, 20.553], [6.94, 9.392, 18.266], [3.222, 8.338, 22.561], [4.976, 5.493, 20.554], [4.972, 4.236, 22.136], [5.192, 6.388, 16.856], [3.425, 6.557, 18.811], [1.412, 10.284, 18.428], [8.472, 8.015, 20.75], [9.737, 2.461, 14.964], [10.184, 10.166, 12.13], [8.47, 5.489, 20.556], [3.349, 7.745, 17.192], [7.925, 1.734, 14.461], [2.302, 5.152, 15.079], [4.974, 8.017, 20.748], [10.219, 1.65, 21.038], [3.252, 9.43, 18.757], [10.229, 1.471, 18.674], [8.034, 10.348, 14.021], [6.733, 6.664, 18.93], [8.47, 10.74, 20.556], [6.368, 2.602, 17.309], [6.72, 5.526, 22.513], [1.659, 1.054, 16.865], [4.888, 8.968, 16.925], [1.563, 8.683, 17.108], [1.47, 10.742, 20.552], [10.596, 2.529, 16.83], [10.224, 8.338, 22.562], [4.997, 10.359, 18.413], [4.975, 9.486, 22.136], [1.469, 2.765, 20.744], [10.323, 7.632, 17.013], [1.868, 3.554, 16.639], [3.106, 6.924, 15.396], [10.077, 6.699, 18.868], [6.722, 6.9, 21.04], [4.972, 2.767, 20.746], [10.22, 6.901, 21.037], [6.722, 0.276, 22.514], [3.222, 0.279, 22.504], [6.864, 4.165, 18.392], [3.219, 3.088, 22.56], [9.524, 3.996, 17.512], [5.085, 5.348, 18.518], [3.164, 1.513, 18.882], [10.222, 3.088, 22.563], [6.837, 3.306, 15.466], [7.128, 4.138, 10.186], [7.657, 6.141, 13.022], [8.367, 6.613, 16.85], [0.992, 2.091, 12.458], [4.04, 3.945, 15.037], [0.713, 6.188, 16.057], [10.001, 9.427, 18.341], [10.33, 3.351, 13.059], [9.471, 8.845, 15.643], [5.584, 4.082, 14.215], [3.28, 8.046, 13.399], [8.644, 4.712, 13.242], [0.215, 6.346, 12.951], [8.853, 2.017, 12.569], [3.208, 2.27, 17.24], [0.669, 4.397, 14.189], [8.028, 1.303, 16.682], [9.263, 5.01, 15.44]]}, "run_times": ["melt and quench of 2 cells with the learned potential PET-MAD, 64 runs (162 atoms): 1,758 to 5,861 s each on 4 vCPUs (AMD EPYC, Intel Xeon).", "r²SCAN relaxation, 127 runs (162 atoms): 90 to 885 s each on 16 vCPUs (AMD EPYC, Intel Xeon).", "HSE06 single point, 4 runs (162 atoms): 445 to 780 s each on 16 vCPUs (AMD EPYC, Intel Xeon)."]}